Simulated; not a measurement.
{"formula": "Ra2CuMn(P2O7)2", "space_group": "P1", "property": "band gap", "method": {"name": "HSE06, without phonons or spin–orbit coupling, but for the values that name the coupling", "program": "dft", "known_error": "In our tests on 44 magnetic insulators of 3d metals, HSE06 missed the measured gap, mostly an edge of absorption, by 0.7 eV on average, and was usually too wide."}, "notes": ["Whether the gap is direct is judged in the zone of the magnetic cell, which is twice as large as the crystal's primitive cell and folds its bands.", "Excitations within a partly filled d shell can absorb light far below this gap.", "That is with the moments along c, and is only an estimate, since a magnet's band edges may be other states in the two methods.", "The remaining notes are on the crystal's structure and ground state.", "Nearly all the compounds of Ra from which the hull is built are copies of like elements' compounds, so a missing competing phase is likelier than usual.", "r²SCAN binds monovalent Cu in oxides too weakly against divalent Cu and the metal, by about 0.1 eV for each Cu atom in our test against measurement. So it makes Cu₂O unstable against CuO and Cu, though the real one is stable.", "r²SCAN+U can choose the wrong magnetic order, or give one to a crystal that really has none."], "structure": {"cell": {"a": 5.337, "b": 7.516, "c": 7.76, "alpha": 102.7, "beta": 91.12, "gamma": 94.13}, "sites": [["Ra", "1a", 0, 0, 0], ["Ra", "1a", 0.4154, 0.5495, 0.8603], ["Cu", "1a", 0.0161, 0.1329, 0.5315], ["Mn", "1a", 0.4061, 0.3887, 0.3356], ["P", "1a", 0.501, 0.9674, 0.3366], ["P", "1a", 0.5081, 0.039, 0.7072], ["P", "1a", 0.9167, 0.5088, 0.1485], ["P", "1a", 0.9279, 0.5864, 0.5315], ["O", "1a", 0.1127, 0.437, 0.5243], ["O", "1a", 0.1402, 0.3897, 0.1302], ["O", "1a", 0.2822, 0.1573, 0.7174], ["O", "1a", 0.2987, 0.1098, 0.3508], ["O", "1a", 0.4448, 0.8104, 0.184], ["O", "1a", 0.4825, 0.8971, 0.5177], ["O", "1a", 0.5006, 0.931, 0.8492], ["O", "1a", 0.6585, 0.5069, 0.5394], ["O", "1a", 0.6691, 0.3917, 0.1372], ["O", "1a", 0.7588, 0.154, 0.7127], ["O", "1a", 0.7643, 0.0653, 0.3389], ["O", "1a", 0.9242, 0.6275, 0.0144], ["O", "1a", 0.9464, 0.6449, 0.3416], ["O", "1a", 1.0002, 0.7537, 0.6722]], "relaxed_in": "r²SCAN+U (U = 1.7 eV on Mn)", "starting_structure": "a guess, made by putting other elements into another crystal's structure, with its cell estimated from like compounds, by learned potentials and a fit to DFT's volumes"}, "values": {"band_gap_eV": 2.6, "gap_type": "indirect, but nearly direct", "least_direct_gap_eV": 2.62, "band_gap_with_spin_orbit_eV": 2.6, "sizes_of_the_largest_moments_within_atomic_spheres_μB": {"Mn": 4.16, "Cu": 0.79}}, "ground_state": {"method": "r²SCAN+U", "program": "dft", "energy_above_hull_meV_per_atom": 5, "band_gap_eV": 0.67, "band_gap_with_spin_orbit_eV": 0.67, "magnetic_order": "antiferromagnetic"}, "notes_on_the_results": {"notes": ["Spin–orbit coupling doesn't change the gap in r²SCAN+U on this structure, and so is taken not to change HSE06's."]}, "run_times": {"this_property": ["HSE06 single point with band energies (44 atoms, 8 k-points, bands at 3 k-points, spin-polarised): 1.9 min on 32 vCPUs (Intel Xeon)."]}}